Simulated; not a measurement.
{"formula": "LaZn2PN4", "space_group": "I-42m", "property": "refractive index and optical absorption", "method": {"name": "r²SCAN by independent particles, moved to HSE06's gap, without excitons, local fields, phonons or spin–orbit coupling", "program": "dft", "known_error": "In our tests on 54 crystals with direct gaps over 1.2 eV, it missed the refractive index measured below the gap by 3% on average, while Abbe numbers were about a quarter too high, and absorption near the edge was often only half the measured."}, "notes": ["r²SCAN misplaces the f levels of La, so the transitions from or to them are unreliable.", "The onsets share the error of HSE06's gap. In our tests on 150 semiconductors to which it gave 1 to 4 eV, HSE06 missed the measured gap by 0.3 eV on average, and was up to about 1 eV too narrow in ionic ones.", "The remaining notes are on the crystal's structure and ground state.", "The gap in r²SCAN is typically 20 to 30% too narrow, by our tests."], "values": {"refractive_index_at_long_wavelengths": 2.38, "electronic_permittivity": 5.65, "refractive_index_at_589_nm": 2.46, "refractive_index_at_589_nm_by_polarisation": {"across c": 2.49, "along c": 2.39}, "birefringence_at_long_wavelengths": 0.092, "birefringence_at_589_nm": 0.098, "abbe_number": 24, "onset_of_direct_absorption_at_1_per_μm_eV": 3.87, "onset_above_band_gap_eV": 0.66, "onset_of_direct_absorption_at_10_per_μm_eV": 4.48, "direct_absorption_at_589_nm_per_μm": 0, "efficiency_of_an_ideal_solar_cell_0.5_μm_thick_by_direct_absorption_percent": 0.2}, "structure": {"cell": {"a": 5.23, "c": 6.98}, "sites": [["La", "2a", 0, 0, 0], ["Zn", "4d", 0, 0.5, 0.25], ["P", "2b", 0, 0, 0.5], ["N", "8i", 0.1849, 0.1849, 0.3655]], "relaxed_in": "r²SCAN", "starting_structure": "a calculated one from the Alexandria database"}, "ground_state": {"method": "r²SCAN", "program": "dft", "energy_above_hull_meV_per_atom": 0, "magnetic_order": "none"}, "notes_on_the_results": {"notes": ["Every transition is moved up by 0.95 eV, which makes the least direct gap 3.75 eV, as in HSE06. The band gap in HSE06 is 3.21 eV, and without phonons nothing is absorbed between the two.", "The transition across r²SCAN's least direct gap, at Γ, is allowed: its Kane energy 2|p|²/m is 2.25 eV, as a mean over polarisations (0.00 across c and 6.7 along c).", "Some polarisation reaches 1 per μm at 3.76 eV, and at 4.24 eV all of them do, a spread of 0.47 eV. By axis, it is first reached at 4.24 eV across c and 3.76 eV along c.", "Up to 11 eV, the mean ε₂, smoothed, has peaks of 5.8 at 5.3 eV, 7.7 at 6.2 eV, 7.6 at 7.6 eV and 6.5 at 9.8 eV."]}, "run_times": {"this_property": ["HSE06 single point with band energies (8 atoms, 5×5×5 k-mesh, bands at 4 k-points): 12 s on 16 vCPUs (AMD EPYC).", "r²SCAN single point with independent-particle optics, 2 runs (8 atoms, 192 k-points): 9 s (1 k-point for the optics, 25 empty bands) and 1.8 min (35 empty bands) on 4 vCPUs (AMD EPYC).", "Together these used 11 vCPU-minutes."]}}